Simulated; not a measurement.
{"formula": "BiSbTe2S", "space_group": "R3m", "property": "band gap under pressure", "method": {"name": "r²SCAN+rVV10, from cells of slightly less and more volume with the shape and atoms relaxed, at 0 K", "program": "dft", "known_error": "In our tests of r²SCAN on nine mostly stiff crystals without moments, the gap's dE/d ln V was on average 1.0 eV from the measured one and its dE/dP 7 meV per GPa, though a soft crystal's error per GPa can be many times that."}, "notes": ["Its molecules, chains or layers are only weakly bound to one another, so the modulus, and any slope per GPa, is rough.", "The remaining notes are on the crystal's structure and ground state.", "The ground state's two gaps alone don't show whether spin–orbit coupling has inverted the bands.", "Without spin–orbit coupling, the gap in r²SCAN+rVV10 of a compound of Pb, Bi or Po can be far wider than the real one, as it is in PbTe and Bi₂Te₃.", "With spin–orbit coupling a gap in r²SCAN+rVV10 is usually too narrow, unless the bands are inverted, so it needn't be nearer the real one than the gap without."], "caution": "Some of these results are doubtful; see the notes after them.", "structure": {"cell": {"a": 4.206, "c": 30.29}, "sites": [["Bi", "3a", 0, 0, 0], ["Sb", "3a", 0, 0, 0.2211], ["Te", "3a", 0, 0, 0.3928], ["Te", "3a", 0, 0, 0.8311], ["S", "3a", 0, 0, 0.6092]], "relaxed_in": "r²SCAN+rVV10", "starting_structure": "a calculated one, made by putting other elements into a structure from the Materials Project or the Crystallography Open Database and relaxing it with the learned potential PET-OMat"}, "values": {"gap_slope_with_pressure_meV_per_GPa": -129, "gap_slope_with_log_volume_eV": 3.66, "least_direct_gap_slope_with_log_volume_eV": 3.66, "hydrostatic_bulk_modulus_GPa": 28.3}, "ground_state": {"method": "r²SCAN+rVV10", "program": "dft", "energy_above_hull_meV_per_atom": 5, "band_gap_eV": 0.46, "band_gap_with_spin_orbit_eV": 0.08, "magnetic_order": "none"}, "notes_on_the_results": {"notes": ["With 2% less and more volume (steps of 0.02 in ln V), and the shape and atoms relaxed, the pressure changes by +0.63 and −0.50 GPa, which is a bulk modulus of 28.3 GPa. Each 1% of volume changes a by 0.15% and c by 0.69%.", "The r²SCAN+rVV10 gap changes by −72 meV when squeezed and by +74 meV when stretched, so dE/d ln V is 3.66 eV and dE/dP is −129.3 meV per GPa.", "The gap stays direct, so the least direct gap has nearly the same slope.", "Spin–orbit coupling more than halves the gap in r²SCAN+rVV10, so these values, which leave it out, may be far off.", "The remaining notes are on the crystal's structure and ground state.", "The crystal's relaxation moved far from the starting structure."]}, "run_times": {"this_property": ["r²SCAN+rVV10 relaxation in a fixed cell, 5 runs (5 atoms, 338 k-points): from 7 s (1 step) to 15 s (4 steps) on 16 vCPUs (AMD EPYC), summing to 61 s.", "r²SCAN+rVV10 single point with band energies, 3 runs (5 atoms, bands at 34 k-points): from 14 s to 16 s (both of those: 169 k-points) on 4 vCPUs (AMD EPYC), summing to 46 s.", "Together these used 19 vCPU-minutes."]}}